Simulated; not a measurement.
{"formula": "Ca3Mg3In2Ga", "space_group": "P-62m", "property": "surface energy and work function", "of": {"face": "(1 1 -2 1)", "terminations": ["2 In, with 2 Ca at 0.28 Å beneath it as cut", "Mg, with Ga at 0.08 Å beneath it as cut"]}, "method": {"name": "r²SCAN on a slab", "program": "dft", "known_error": "In our r²SCAN tests, work functions were 0.2 eV too low on average and up to 0.7 (37 faces of 16 crystals), and five elements' mean surface energies within 21% of measurement; compounds' are untested."}, "notes": ["The surface stress is rough: in our test on one face of a metal, it went from 0.8 to 1.9 N/m with the mesh and the thickness.", "The cut breaks 11.1 Ca–Mg (3.54 to 3.58 Å), 7.4 Ca–In (3.24 Å), 3.7 Mg–Ga (2.86 Å), 2.5 Mg–In (3.11 Å), 2.5 Mg–Mg (3.26 Å) and 1.2 Ca–Ga (3.22 Å) bonds per nm², for the two new faces together.", "The slab's two sides differ, so its energy and stress are their means, and any pair of numbers is in the order of the terminations.", "The slab is bare and stoichiometric. A learned potential (PET-OMat) chose its cut and starting positions, from which r²SCAN relaxed it, with its middle held. A reconstruction may have been missed, and no other thickness was tried."], "structure": {"cell": {"a": 7.953, "c": 4.324}, "sites": [["Ca", "3f", 0.4052, 0, 0], ["Mg", "3g", 0.7637, 0, 0.5], ["In", "2d", "1/3", "2/3", 0.5], ["Ga", "1a", 0, 0, 0]], "relaxed_in": "r²SCAN", "starting_structure": "a calculated one from the Open Quantum Materials Database", "slab": {"atoms": 36, "thickness_A": 11.7, "surface_cell": {"a": 9.05, "b": 9.05, "gamma": 99.1}}}, "values": {"mean_surface_energy_J_per_m2": 0.78, "work_function_eV": [3.53, 3.67], "mean_tensile_surface_stress_averaged_over_directions_N_per_m": 0.2, "outer_atoms_move_out_from_slab_middle_A": [{"In": -0.11}, {"Mg": -0.2}]}, "ground_state": {"method": "r²SCAN", "program": "dft", "energy_above_hull_meV_per_atom": 0, "magnetic_order": "none"}, "notes_on_the_results": {"notes": ["Another cut of this face gives 0.86 J/m², as the mean of its two sides."]}, "run_times": {"this_property": ["The learned potential PET-OMat, first guess at the structure, which DFT may not use (9 atoms): 9 s on 4 vCPUs (AMD EPYC).", "The learned potential PET-OMat, screening and relaxations of candidate slabs, 3 runs (at most 112 atoms): from 24 s (1 face) to 2.8 min (10 faces) on 16 vCPUs, summing to 3.7 min.", "r²SCAN relaxation in a fixed cell, 4 runs (cell with vacuum): from 14 s (18 atoms, 45 k-points, 4 steps) to 1.8 min (72 atoms, 8 k-points, 6 steps) on 16 vCPUs (AMD EPYC), summing to 2.8 min.", "r²SCAN single point, 5 runs: from 13 s (27 atoms, 49 k-points, cell with vacuum) to 94 s (72 atoms, 18 k-points, cell with vacuum) on 16 vCPUs, summing to 4.5 min.", "r²SCAN single point, 3 runs (9 atoms): from 38 s (735 k-points) to 2.3 min (910 k-points) on 4 vCPUs (Intel Xeon), summing to 5.1 min.", "Together these used 3.3 vCPU-hours.", "These runs were for 4 cuts of its faces together."]}}